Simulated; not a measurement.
{"formula": "Zr2AsPS2", "space_group": "Imm2", "property": "core-level binding energy in X-ray photoemission", "of": {"line": "S 2p3/2"}, "method": {"name": "HSE06 without the valence electrons' spin–orbit coupling, with a core electron lifted to the Fermi level on one atom in a supercell of 48 atoms, and the valence electrons relaxed (ΔSCF)", "program": "dft", "known_error": "In our tests without moments, this calculation in HSE06 missed 25 measured lines of B to Ti by 0.45 eV on average, mostly on the low side."}, "notes": ["The energies are the calculation's own, with no measured line to set their scale. In the supercell, the DFT code's search for a lower state of the electrons was off. Satellites, vibrations and surfaces are left out."], "structure": {"cell": {"a": 3.608, "b": 12.44, "c": 5.01}, "sites": [["Zr", "4d", 0, 0.3637, 0], ["As", "2a", 0, 0, 0.2185], ["P", "2a", 0, 0, 0.7526], ["S", "4d", 0, 0.2874, 0.5009]], "relaxed_in": "r²SCAN", "starting_structure": "a calculated one from the Open Quantum Materials Database"}, "values": {"binding_energy_from_the_fermi_level_eV": 160.87, "counted_from": "the Fermi level"}, "ground_state": {"method": "r²SCAN", "program": "dft", "energy_above_hull_meV_per_atom": 1, "magnetic_order": "none"}, "notes_on_the_results": {"notes": ["The same calculation in plain r²SCAN gives 162.90 eV. Part of that difference is the core's own, and alike in all of the element's crystals."]}, "run_times": {"this_property": ["HSE06 single point (6 atoms, 240 k-points): 31 s on 16 vCPUs (Intel Xeon).", "HSE06 ΔSCF core-level binding energy from a ground state and a spin-polarised core-hole run (48 atoms, 32 k-points): 46 min on 32 vCPUs (Intel Xeon).", "r²SCAN single point (6 atoms, 256 k-points): 19 s on 4 vCPUs (Intel Xeon).", "r²SCAN ΔSCF core-level binding energy from a ground state and a spin-polarised core-hole run (48 atoms, 32 k-points): 2.5 min on 16 vCPUs (Intel Xeon).", "Together these used 25 vCPU-hours."]}}